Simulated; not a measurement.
{"material": "ScNi₂ on ZnO(0001)", "family": "contacts to zinc oxide and gallium oxide", "design": {"semiconductor": "ZnO", "face": "(0001)", "contact": "ScNi2"}, "name": "ScNi₂ on ZnO(0001)", "semiconductor": "ZnO", "semiconductor_face": "(0001)", "contact": "ScNi2", "contact_structure": "relaxed from COD 1522484", "contact_space_group": "Fd-3m", "spin": "none, so any magnetic order is left out", "terminating_element": null, "segregated_element": null, "method": "Periodic cells of alternating semiconductor and contact, each with two interfaces and its own orientation of the contact, which takes the strain. The learned potential PET-MAD chose each cell's endings and arrangement. Our DFT code then relaxed all but the semiconductor's middle in r²SCAN (PAW, 480 eV). A barrier joins r²SCAN's Fermi level to the bulk's HSE06 band edges through the electrostatic potential in that middle, with spin–orbit coupling in the valence edge. It is the named face's, and the interface energy is the mean of that face's and the opposite one's. The interface energy is against the bulk semiconductor and the strained contact, whose strain energy is the learned potential's, at the chemical potentials given, which are in the middle of any range that is left free, and against the pure element for any added atoms. That with no reservoir has each cell at the potentials that favour it least, of those that the two crystals allow. A relaxation has settled once its forces are under 0.12 eV/Å and the next step promises under 0.03 eV, or once they are under 0.35 eV/Å and two steps have gained under 0.03 eV.", "check_against_measurements": {"summary": "This method failed its comparison with measurements on such contacts. Against published electron barriers of 28 contacts on ZnO and β-Ga₂O₃, it was 0.57 eV off (root mean square), and 0.28 eV too low on average. The difference between two contacts was 0.75 eV off, which is worse than the 0.25 eV of predicting none, as it makes barriers vary with the metal far more than measured ones do. Compounds and interface energies are unchecked. That comparison came before the search was made to favour stoichiometric faces, and a rerun of most of its cases was still worse than predicting none. The calculated gaps of ZnO and β-Ga₂O₃ are only 2.50 and 4.19 eV, against a measured 3.35 (as quoted in Allen's thesis, University of Canterbury, 2008) and 4.88 (as quoted by Mock et al., Physical Review B 96, 245205, 2017), so hole barriers are probably too low. So these values are this method's, and aren't known to be a real contact's.", "properties": {}}, "notes": ["on this polar face the barrier is rough, as the potential's slope in the semiconductor's middle is followed in a straight line to the face", "every interface is clean and at 0 K; the search lets the outer 3 to 4 Å of each crystal mix, which for a reactive metal can take up most or all of the contact, as that may be only 11 Å thick", "the search is short and can miss the lowest arrangement, and the barriers have no image lowering or band bending", "the k-mesh is shifted to leave out the zone's centre, so states at a band's very edge aren't sampled; a negative barrier means that the Fermi level lies in the band, and its size is rough", "VASP supplied the band edges' small steps from the k-mesh to the true extrema, and the spin–orbit shift", "in choosing the cells, any more or less O than a stoichiometric face has was priced at whichever end of the semiconductor's range of chemical potentials favours it least", "the search could add or remove outer atoms, so the element that meets the contact needn't be the one that usually ends this face"], "caution": "Some of these results are doubtful; see the notes after them.", "electron_barrier_eV": -0.61, "hole_barrier_eV": 3.11, "hse06_band_gap_eV": 2.5, "interface_energy_J_per_m2": -2.98, "interface_energy_with_no_reservoir_J_per_m2": -0.83, "values_are": "means over the cells", "cells_without_a_result": 0, "barrier_standard_error_eV": 0.27, "barrier_standard_error_is": "from the 0.27 eV by which such a contact's cells usually scatter", "chemical_potentials_against_the_elements_eV": {"Zn": -1.64, "O": -1.64, "Sc": -0.75, "Ni": -0.38}, "cells": [{"contact_face": "(111)", "contact_strains_percent": [2.2, 2.2], "area_angstrom2": 63.6, "formula": "Ni39O70Sc27Zn63", "electron_barrier_eV": -0.61, "hole_barrier_eV": 3.11, "interface_energy_J_per_m2": -2.98, "rough_electron_barrier_at_the_opposite_face_eV": 0.16, "depth_of_the_deepest_atom_whose_bonding_differs_from_the_bulks_angstrom": 5.5, "k_mesh": [4, 4, 1], "largest_force_eV_per_angstrom": 0.097, "relaxation_settled": true, "thickest_mixed_layer_angstrom": 4.1, "contact_atoms": 66, "contact_atoms_over_3.6_angstrom_from_the_semiconductors": 32, "structure_from_the_learned_potential": {"lattice_angstrom": [[-1.619, 8.415, 0.0], [-6.478, -5.61, 0.0], [-1.552, -3.13, 40.388]], "species": ["Ni", "Ni", "Ni", "Ni", "Ni", "Ni", "Ni", "Ni", "Ni", "Sc", "Sc", "Ni", "Zn", "Ni", "Ni", "Sc", "O", "Sc", "Sc", "O", "O", "Zn", "Zn", "Zn", "O", "O", "O", "O", "Sc", "Zn", "Zn", "Zn", "Sc", "O", "O", "O", "O", "O", "O", "O", "Zn", "Zn", "Zn", "Zn", "Zn", "Zn", "Zn", "O", "O", "O", "O", "O", "O", "O", "Zn", "Zn", "Zn", "Zn", "Zn", "Zn", "Zn", "O", "O", "O", "O", "O", "O", "O", "Zn", "Zn", "Zn", "Zn", "Zn", "Zn", "Zn", "O", "O", "O", "O", "O", "O", "O", "Zn", "Zn", "Zn", "Zn", "Zn", "Zn", "Zn", "O", "O", "O", "O", "O", "O", "O", "Zn", "Zn", "Zn", "Zn", "Zn", "Zn", "Zn", "O", "O", "O", "O", "O", "O", "O", "Zn", "Zn", "Zn", "Zn", "Zn", "Zn", "Zn", "Zn", "Zn", "Zn", "Zn", "Zn", "Zn", "Zn", "O", "O", "O", "O", "O", "O", "O", "Zn", "Zn", "Zn", "Zn", "Zn", "Zn", "O", "O", "O", "O", "O", "O", "O", "Zn", "Sc", "Sc", "Sc", "O", "O", "O", "O", "O", "O", "O", "Sc", "Sc", "Sc", "Sc", "Sc", "Ni", "Ni", "Ni", "Ni", "Ni", "Ni", "Ni", "Ni", "Ni", "Ni", "Ni", "Ni", "Sc", "Sc", "Sc", "Ni", "Ni", "Ni", "Sc", "Sc", "Sc", "Ni", "Ni", "Ni", "Ni", "Ni", "Ni", "Ni", "Ni", "Ni", "Sc", "Sc", "Sc", "Ni", "Ni", "Ni", "Sc", "Sc", "Sc"], "cartesian_positions_angstrom": [[-2.196, -0.65, -15.598], [-7.917, 2.528, -15.547], [-1.515, 1.651, -15.467], [-5.457, 3.034, -15.418], [-3.048, 3.57, -15.419], [-7.111, -1.568, -15.39], [-6.31, 0.749, -15.414], [-4.676, -1.098, -15.304], [-4.68, 5.393, -15.236], [-3.938, 1.237, -14.014], [-2.227, 5.74, -13.864], [-1.061, 0.153, -13.615], [-2.94, -1.247, -13.487], [-4.43, 3.836, -13.392], [-6.044, -0.519, -13.385], [-6.742, 2.531, -12.824], [-6.318, -4.146, -12.817], [-4.847, -2.824, -12.778], [-1.505, 2.757, -12.728], [-3.458, 2.361, -12.463], [-1.268, 4.77, -12.406], [-4.963, 0.213, -11.38], [-1.359, -0.819, -11.39], [-4.868, 4.029, -10.932], [-4.685, -2.74, -10.772], [-1.422, 2.776, -10.615], [-3.405, 5.578, -10.527], [-3.125, -0.11, -10.564], [-1.606, 4.831, -10.326], [-6.199, -4.004, -10.129], [-3.104, 1.806, -10.137], [-6.465, 2.053, -10.111], [-3.317, -1.831, -9.445], [-1.524, 4.702, -8.26], [-6.483, -3.819, -8.165], [-4.744, -1.021, -8.118], [-4.886, 4.825, -8.153], [-3.258, 1.953, -8.179], [-1.785, -1.017, -8.106], [-6.486, 1.867, -8.134], [-4.894, 2.927, -7.589], [-1.736, 8.303, -7.572], [-1.579, 2.815, -7.572], [-6.342, -0.016, -7.561], [-3.142, 5.542, -7.444], [-3.246, 0.141, -7.405], [-4.963, -2.884, -7.374], [-4.883, -2.817, -5.454], [-6.458, 0.001, -5.588], [-3.241, 0.036, -5.474], [-4.867, 2.826, -5.596], [-0.019, -0.024, -5.582], [-1.612, 2.814, -5.596], [-3.212, 5.584, -5.504], [-6.519, -3.785, -4.896], [-1.571, 4.665, -4.897], [-4.86, -0.926, -4.887], [-6.478, 1.876, -4.93], [-1.623, -0.947, -4.897], [-3.249, 1.928, -4.902], [-4.854, 4.667, -4.891], [-6.478, -3.74, -2.929], [-1.619, 4.675, -2.929], [-4.858, -0.935, -2.929], [-6.478, 1.87, -2.929], [-1.619, -0.935, -2.929], [-3.239, 1.87, -2.929], [-4.858, 4.675, -2.929], [-4.858, -2.805, -2.296], [-6.478, 0.0, -2.296], [-3.239, 0.0, -2.296], [-4.858, 2.805, -2.296], [0.0, 0.0, -2.296], [-1.619, 2.805, -2.296], [-3.239, 5.61, -2.296], [-4.858, -2.805, -0.316], [-6.478, 0.0, -0.316], [-3.239, 0.0, -0.316], [-4.858, 2.805, -0.316], [0.0, 0.0, -0.316], [-1.619, 2.805, -0.316], [-3.239, 5.61, -0.316], [-6.478, -3.74, 0.316], [-1.619, 4.675, 0.316], [-4.858, -0.935, 0.316], [-6.478, 1.87, 0.316], [-1.619, -0.935, 0.316], [-3.239, 1.87, 0.316], [-4.858, 4.675, 0.316], [-6.478, -3.74, 2.296], [-1.619, 4.675, 2.296], [-4.858, -0.935, 2.296], [-6.478, 1.87, 2.296], [-1.619, -0.935, 2.296], [-3.239, 1.87, 2.296], [-4.858, 4.675, 2.296], [-4.858, -2.805, 2.929], [-6.478, 0.0, 2.929], [-3.239, 0.0, 2.929], [-4.858, 2.805, 2.929], [0.0, 0.0, 2.929], [-1.619, 2.805, 2.929], [-3.239, 5.61, 2.929], [-5.001, -2.845, 4.888], [-6.474, 0.016, 4.955], [-3.239, 0.0, 5.02], [-4.84, 2.958, 4.893], [0.113, -0.092, 4.884], [-1.617, 2.76, 4.968], [-3.258, 5.623, 4.95], [-6.523, -3.898, 5.759], [-1.627, 4.657, 5.504], [-4.892, -0.997, 5.374], [-6.324, 1.901, 5.76], [-1.54, -0.917, 5.405], [-3.306, 1.929, 5.411], [-4.96, 4.815, 5.748], [-3.256, -0.068, 8.046], [-4.656, -2.975, 7.961], [-5.06, 2.573, 7.987], [-6.513, -5.436, 7.971], [-3.44, 5.43, 7.902], [-6.52, 0.147, 7.932], [-1.454, 2.709, 7.981], [-1.64, 4.635, 7.55], [-3.169, 1.822, 8.586], [-1.648, -1.067, 8.573], [-4.929, -0.954, 8.565], [-6.336, -3.598, 8.909], [-6.755, 1.841, 8.925], [-4.784, 4.349, 8.901], [-3.21, 1.826, 10.55], [-1.6, -1.086, 10.536], [-4.935, -1.021, 10.531], [-6.292, -3.615, 10.821], [-4.77, 4.304, 10.808], [-6.776, 1.835, 10.831], [-0.232, 0.092, 11.407], [-3.253, -0.097, 11.385], [-4.598, -2.795, 11.398], [-4.912, 2.431, 11.407], [-1.637, 2.629, 11.523], [-3.31, 5.568, 11.513], [-6.409, -0.059, 11.519], [-1.628, 4.579, 11.953], [-1.476, 0.959, 12.861], [-5.034, 0.904, 12.851], [-3.217, -2.144, 12.844], [-1.816, -0.857, 13.831], [-3.298, 1.52, 13.833], [-4.614, -0.95, 13.834], [-6.669, 1.789, 13.915], [-6.372, -3.677, 13.921], [-4.773, 4.409, 13.906], [-1.618, 4.58, 14.101], [-1.992, 6.511, 14.83], [-6.24, -1.669, 14.84], [-3.101, 3.294, 14.83], [-6.473, 3.648, 14.774], [-3.241, -0.094, 15.345], [-4.529, 5.42, 15.454], [-0.895, 1.645, 15.472], [-5.923, 1.071, 15.472], [-3.316, 6.475, 17.186], [-2.425, 2.18, 17.2], [-5.622, -0.511, 17.202], [-4.072, -2.362, 17.285], [-4.806, 1.761, 17.307], [-0.872, 0.328, 17.304], [-6.471, -2.9, 17.323], [-7.303, 1.326, 17.319], [-4.073, 4.104, 17.306], [-3.245, -0.086, 18.589], [-6.496, 3.644, 18.406], [-1.628, 4.584, 18.232], [-2.216, 7.336, 19.187], [-3.738, 2.725, 19.192], [-5.407, -1.914, 19.189], [-5.986, 0.842, 19.627], [-1.075, 1.819, 19.632], [-4.304, 5.489, 19.599], [-7.581, 2.706, 21.08], [-2.692, 3.666, 21.114], [-4.32, -1.005, 21.115], [-1.89, 5.989, 21.116], [-3.51, 1.323, 21.108], [-5.14, -3.375, 21.098], [-1.89, -0.552, 21.128], [-5.148, 3.19, 21.104], [-6.76, -1.479, 21.086], [-6.02, 0.904, 22.614], [-1.078, 1.713, 22.622], [-4.261, 5.584, 22.537], [-3.236, -0.043, 23.052], [-6.561, 3.594, 23.057], [-1.572, 4.595, 23.016], [-2.163, 7.413, 23.945], [-3.793, 2.74, 23.494], [-5.402, -1.948, 23.427]]}, "structure_relaxed_in_r2scan": {"lattice_angstrom": [[-1.619, 8.415, 0.0], [-6.478, -5.61, 0.0], [-1.524, -3.137, 40.382]], "species": ["Ni", "Ni", "Ni", "Ni", "Ni", "Ni", "Ni", "Ni", "Ni", "Sc", "Sc", "Ni", "Zn", "Ni", "Ni", "Sc", "O", "Sc", "Sc", "O", "O", "Zn", "Zn", "Zn", "O", "O", "O", "O", "Sc", "Zn", "Zn", "Zn", "Sc", "O", "O", "O", "O", "O", "O", "O", "Zn", "Zn", "Zn", "Zn", "Zn", "Zn", "Zn", "O", "O", "O", "O", "O", "O", "O", "Zn", "Zn", "Zn", "Zn", "Zn", "Zn", "Zn", "O", "O", "O", "O", "O", "O", "O", "Zn", "Zn", "Zn", "Zn", "Zn", "Zn", "Zn", "O", "O", "O", "O", "O", "O", "O", "Zn", "Zn", "Zn", "Zn", "Zn", "Zn", "Zn", "O", "O", "O", "O", "O", "O", "O", "Zn", "Zn", "Zn", "Zn", "Zn", "Zn", "Zn", "O", "O", "O", "O", "O", "O", "O", "Zn", "Zn", "Zn", "Zn", "Zn", "Zn", "Zn", "Zn", "Zn", "Zn", "Zn", "Zn", "Zn", "Zn", "O", "O", "O", "O", "O", "O", "O", "Zn", "Zn", "Zn", "Zn", "Zn", "Zn", "O", "O", "O", "O", "O", "O", "O", "Zn", "Sc", "Sc", "Sc", "O", "O", "O", "O", "O", "O", "O", "Sc", "Sc", "Sc", "Sc", "Sc", "Ni", "Ni", "Ni", "Ni", "Ni", "Ni", "Ni", "Ni", "Ni", "Ni", "Ni", "Ni", "Sc", "Sc", "Sc", "Ni", "Ni", "Ni", "Sc", "Sc", "Sc", "Ni", "Ni", "Ni", "Ni", "Ni", "Ni", "Ni", "Ni", "Ni", "Sc", "Sc", "Sc", "Ni", "Ni", "Ni", "Sc", "Sc", "Sc"], "cartesian_positions_angstrom": [[-2.213, -0.63, -15.611], [-7.932, 2.524, -15.538], [-1.558, 1.659, -15.479], [-5.472, 3.022, -15.433], [-3.069, 3.573, -15.43], [-7.147, -1.566, -15.399], [-6.339, 0.754, -15.4], [-4.7, -1.096, -15.297], [-4.687, 5.393, -15.237], [-3.984, 1.218, -14.021], [-2.229, 5.765, -13.884], [-1.1, 0.166, -13.615], [-2.943, -1.248, -13.497], [-4.457, 3.845, -13.407], [-6.084, -0.547, -13.382], [-6.772, 2.561, -12.823], [-6.322, -4.129, -12.791], [-4.858, -2.795, -12.725], [-1.545, 2.741, -12.725], [-3.497, 2.329, -12.469], [-1.36, 4.744, -12.421], [-4.976, 0.172, -11.371], [-1.344, -0.817, -11.381], [-4.84, 4.018, -10.927], [-4.693, -2.74, -10.727], [-1.433, 2.755, -10.618], [-3.409, 5.565, -10.503], [-3.111, -0.106, -10.536], [-1.606, 4.802, -10.347], [-6.217, -4.029, -10.141], [-3.201, 1.843, -10.156], [-6.391, 2.042, -10.104], [-3.308, -1.825, -9.443], [-1.508, 4.707, -8.266], [-6.464, -3.817, -8.156], [-4.722, -1.02, -8.085], [-4.864, 4.836, -8.103], [-3.241, 1.949, -8.156], [-1.759, -1.019, -8.088], [-6.466, 1.874, -8.122], [-4.872, 2.932, -7.596], [-1.712, 8.308, -7.586], [-1.565, 2.817, -7.593], [-6.326, -0.01, -7.581], [-3.119, 5.543, -7.442], [-3.219, 0.141, -7.403], [-4.948, -2.882, -7.366], [-4.876, -2.816, -5.437], [-6.448, 0.002, -5.587], [-3.227, 0.036, -5.463], [-4.858, 2.824, -5.586], [-0.007, -0.024, -5.577], [-1.602, 2.815, -5.595], [-3.197, 5.582, -5.494], [-6.512, -3.785, -4.901], [-1.556, 4.664, -4.9], [-4.851, -0.922, -4.895], [-6.468, 1.875, -4.937], [-1.61, -0.947, -4.903], [-3.237, 1.931, -4.907], [-4.842, 4.668, -4.898], [-6.478, -3.74, -2.929], [-1.619, 4.675, -2.929], [-4.858, -0.935, -2.929], [-6.478, 1.87, -2.929], [-1.619, -0.935, -2.929], [-3.239, 1.87, -2.929], [-4.858, 4.675, -2.929], [-4.858, -2.805, -2.296], [-6.478, 0.0, -2.296], [-3.239, 0.0, -2.296], [-4.858, 2.805, -2.296], [0.0, 0.0, -2.296], [-1.619, 2.805, -2.296], [-3.239, 5.61, -2.296], [-4.858, -2.805, -0.316], [-6.478, 0.0, -0.316], [-3.239, 0.0, -0.316], [-4.858, 2.805, -0.316], [0.0, 0.0, -0.316], [-1.619, 2.805, -0.316], [-3.239, 5.61, -0.316], [-6.478, -3.74, 0.316], [-1.619, 4.675, 0.316], [-4.858, -0.935, 0.316], [-6.478, 1.87, 0.316], [-1.619, -0.935, 0.316], [-3.239, 1.87, 0.316], [-4.858, 4.675, 0.316], [-6.478, -3.74, 2.296], [-1.619, 4.675, 2.296], [-4.858, -0.935, 2.296], [-6.478, 1.87, 2.296], [-1.619, -0.935, 2.296], [-3.239, 1.87, 2.296], [-4.858, 4.675, 2.296], [-4.858, -2.805, 2.929], [-6.478, 0.0, 2.929], [-3.239, 0.0, 2.929], [-4.858, 2.805, 2.929], [0.0, 0.0, 2.929], [-1.619, 2.805, 2.929], [-3.239, 5.61, 2.929], [-5.011, -2.848, 4.902], [-6.492, 0.045, 4.972], [-3.268, -0.01, 4.938], [-4.848, 2.917, 4.884], [0.035, -0.071, 4.852], [-1.668, 2.78, 4.902], [-3.262, 5.608, 4.927], [-6.604, -3.875, 5.69], [-1.636, 4.642, 5.534], [-4.901, -0.981, 5.3], [-6.397, 1.975, 5.75], [-1.603, -0.927, 5.345], [-3.324, 1.909, 5.701], [-4.96, 4.758, 5.731], [-3.203, 0.039, 8.07], [-4.598, -2.965, 8.013], [-4.903, 2.517, 8.026], [-6.359, -5.515, 7.931], [-3.443, 5.438, 7.906], [-6.564, -0.01, 8.117], [-1.532, 2.519, 7.873], [-1.647, 4.572, 7.585], [-3.138, 1.828, 8.877], [-1.615, -1.066, 8.569], [-4.869, -0.955, 8.602], [-6.313, -3.628, 8.837], [-6.624, 1.748, 8.94], [-4.754, 4.333, 8.917], [-3.159, 1.827, 10.764], [-1.585, -1.086, 10.521], [-4.885, -0.989, 10.566], [-6.29, -3.609, 10.755], [-4.745, 4.298, 10.819], [-6.723, 1.842, 10.847], [-0.201, 0.086, 11.39], [-3.209, -0.157, 11.457], [-4.586, -2.796, 11.386], [-4.898, 2.448, 11.513], [-1.551, 2.629, 11.639], [-3.284, 5.562, 11.53], [-6.374, -0.051, 11.569], [-1.597, 4.596, 12.016], [-1.357, 0.937, 12.916], [-5.058, 0.935, 12.942], [-3.212, -2.145, 12.835], [-1.801, -0.888, 13.875], [-3.232, 1.507, 13.859], [-4.593, -0.952, 13.876], [-6.689, 1.849, 13.978], [-6.291, -3.684, 14.001], [-4.774, 4.402, 13.952], [-1.602, 4.592, 14.116], [-1.956, 6.518, 14.876], [-6.225, -1.678, 14.871], [-3.093, 3.302, 14.842], [-6.434, 3.66, 14.947], [-3.224, -0.089, 15.344], [-4.449, 5.484, 15.454], [-0.962, 1.68, 15.479], [-5.9, 1.015, 15.485], [-3.311, 6.483, 17.237], [-2.42, 2.181, 17.241], [-5.602, -0.512, 17.237], [-4.065, -2.393, 17.292], [-4.807, 1.768, 17.317], [-0.847, 0.343, 17.318], [-6.47, -2.914, 17.33], [-7.273, 1.339, 17.346], [-4.088, 4.12, 17.303], [-3.23, -0.086, 18.606], [-6.486, 3.642, 18.506], [-1.618, 4.592, 18.293], [-2.199, 7.355, 19.187], [-3.747, 2.737, 19.179], [-5.398, -1.937, 19.174], [-5.972, 0.826, 19.671], [-1.084, 1.836, 19.676], [-4.302, 5.491, 19.636], [-7.591, 2.708, 21.096], [-2.689, 3.667, 21.105], [-4.317, -1.003, 21.099], [-1.893, 5.988, 21.112], [-3.511, 1.321, 21.095], [-5.134, -3.379, 21.093], [-1.884, -0.554, 21.131], [-5.15, 3.184, 21.102], [-6.765, -1.482, 21.07], [-6.041, 0.911, 22.627], [-1.067, 1.68, 22.634], [-4.234, 5.601, 22.544], [-3.255, -0.048, 23.048], [-6.541, 3.591, 23.06], [-1.567, 4.57, 23.021], [-2.166, 7.423, 24.041], [-3.805, 2.742, 23.463], [-5.394, -1.964, 23.396]]}}], "notes_on_the_results": {"notes": ["in cell 1 one or more of the contact's atoms have at least four O neighbours, as in their oxide, which the mixed layer's thickness can miss; the barrier is that of this reacted interface", "in cell 1 the two interfaces together hold much more O than the semiconductor's formula gives, as the search could add and remove atoms; a real contact with less O to draw on could have another barrier", "at electron barriers under 0.37 eV the Fermi level is inside r²SCAN's own conduction band, whose electrons may hold the barrier up", "in its cell the two crystals have mixed, so the interface isn't abrupt: the barrier there is that of the mixed layer found, and not of the contact's own crystal and face, and the interface energy includes the heat of that reaction, as far as this thin cell and short search let it go", "the search could add or remove atoms at the chemical potentials given, as if from a reservoir, and the interface energy includes what that gained; had the two crystals been their only source, with pure elements left over, the same cells would give −0.83 J/m², or less if those elements reacted in turn"]}, "run_times": ["structure search with the learned potential PET-MAD (199 atoms): 837 s on 16 vCPUs (AMD EPYC).", "r²SCAN relaxation in our DFT code (199 atoms): 579 s on 16 vCPUs (AMD EPYC).", "r²SCAN single point in our DFT code (199 atoms): 1,041 s on 60 vCPUs (Intel Xeon)."]}